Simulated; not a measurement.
{"formula": "NaLiFe2Cl8", "space_group": "I-4m2", "property": "refractive index and optical absorption", "method": {"name": "r²SCAN+U+rVV10 by independent particles, moved to HSE06's gap, without excitons, local fields, phonons or spin–orbit coupling", "program": "dft", "known_error": "We have no test on magnets, and in our tests on 54 other crystals with direct gaps over 1.2 eV, it missed the refractive index measured below the gap by 3% on average."}, "notes": ["In a magnet one shift for all transitions is crude, and those within an ion's own shell, which colour many such crystals, are missing.", "The onsets share the error of HSE06's gap. In our tests on 44 magnetic insulators of 3d metals, HSE06 missed the measured gap, mostly an edge of absorption, by 0.7 eV on average, and was usually too wide.", "Coordinates of k are in the reciprocal axes of the conventional cell.", "The remaining notes are on the crystal's structure and ground state.", "In our tests on five chlorides and bromides, the gap in r²SCAN with a U was up to 1.5 eV too narrow.", "r²SCAN+U+rVV10 can choose the wrong magnetic order, or give one to a crystal that really has none."], "values": {"refractive_index_at_long_wavelengths": 1.79, "electronic_permittivity": 3.19, "refractive_index_at_589_nm": 1.86, "refractive_index_at_589_nm_by_polarisation": {"across c": 1.83, "along c": 1.91}, "birefringence_at_long_wavelengths": 0.069, "birefringence_at_589_nm": 0.083, "abbe_number": 13, "onset_of_direct_absorption_at_1_per_μm_eV": 3.63, "onset_above_band_gap_eV": 0.05, "onset_of_direct_absorption_at_10_per_μm_eV": 3.68, "direct_absorption_at_589_nm_per_μm": 0, "efficiency_of_an_ideal_solar_cell_0.5_μm_thick_by_direct_absorption_percent": 0.8}, "structure": {"cell": {"a": 8.728, "c": 7.959}, "sites": [["Na", "2a", 0, 0, 0], ["Li", "2c", 0, 0.5, 0.25], ["Fe", "2b", 0, 0, 0.5], ["Fe", "2d", 0, 0.5, 0.75], ["Cl", "8i", 0.2015, 0, 0.6684], ["Cl", "8i", 0.3033, 0, 0.0777]], "relaxed_in": "r²SCAN+U+rVV10 (U = 2.5 eV on Fe)", "starting_structure": "a calculated one from the Alexandria database"}, "ground_state": {"method": "r²SCAN+U+rVV10", "program": "dft", "energy_above_hull_meV_per_atom": 68, "magnetic_order": "ferrimagnetic"}, "notes_on_the_results": {"notes": ["Every transition is moved up by 0.88 eV, which makes the least direct gap 3.63 eV, as in HSE06. The band gap in HSE06 is 3.58 eV, and without phonons nothing is absorbed between the two.", "The transition across r²SCAN+U+rVV10's least direct gap, at the zone-boundary point k = (0.5, 0, 0.5), is weak: its Kane energy 2|p|²/m is 0.13 eV, as a mean over polarisations (0.15 across c and 0.09 along c). That is summed over the 2 transitions within about 0.03 eV of the lowest. No transition at that point up to 3.0 eV higher has a mean Kane energy of 1 eV. But absorption is strong just above that gap, so the transition across the least direct gap doesn't describe the edge.", "Up to 11 eV, the mean ε₂, smoothed by 0.1 eV, has peaks of 3.8 at 4.0 eV, 1.3 at 6.4 eV and 2.0 at 7.1 eV.", "The remaining notes are on the crystal's structure and ground state.", "Its opposed Fe moments are equal, as in an antiferromagnet, and it counts as ferrimagnetic only because no symmetry relates their sites."]}, "run_times": {"this_property": ["HSE06 single point with band energies (12 atoms, 3×3×3 k-mesh, bands at 5 k-points, spin-polarised): 36 s on 16 vCPUs (Intel Xeon).", "r²SCAN+U+rVV10 single point with independent-particle optics (12 atoms, 144 k-points, 72-point k-mesh for the optics, 116 bands, k·p interpolation between the k-points, spin-polarised): 41 s on 16 vCPUs (Intel Xeon).", "r²SCAN+U+rVV10 single point with independent-particle optics (12 atoms, 144 k-points, 1 k-point for the optics, 35 empty bands, spin-polarised): 31 s on 16 vCPUs (Intel Xeon).", "Together these used 29 vCPU-minutes."]}}